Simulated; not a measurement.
{"property": "core-level binding energies and their shifts (XPS)", "surface": "bare AlN(10-10)", "species": "W(CO)6 (hexacarbonyltungsten), adsorbed whole. 2 of its C are each bonded to 1 N of the surface; 4 of its O are each bonded to 1 Al of the surface. Within the slab 1 Al–N bond opened and 1 Al–N bond formed.", "structure_from": "r²SCAN+rVV10 in our DFT code relaxed it, after a search with a learned potential. It's the lowest structure found in which the adsorbate stays whole, but the search also met a lower product of a reaction. In that functional it lies at -4.02 eV from the clean slab and the free adsorbate.", "series": ["Core levels after adsorption of compounds of W on bare AlN(10-10), changing the ligands", "Core levels after adsorption of W(CO)6 on the bare nonpolar faces of hexagonal semiconductors, changing the compound"], "slab": "The slab was cut from the bulk crystal, with 4 bilayers and a bare, relaxed back. The lowest 2 are held. Here its cell has 48 Al, 48 N, W, 6 C and 6 O in all, on 0.93 nm², which makes 1.08 of the added species per nm².", "definition": "A binding energy is the energy that takes one electron out of that atom's core shell, with the other electrons relaxed and the nuclei held, as in the main line of an X-ray photoelectron spectrum (XPS). It counts from the clean face's vacuum level, with the substrate's own lines held where they are on the clean face, as spectra are aligned in practice. A measured spectrum counts from the sample's Fermi level, and so lies several eV lower, so it's the distances between the lines here, the substrate's included, that compare with one. A shift is this line less the other, so that a positive one is a higher binding energy. Its initial-state part is the change in the depth of the shell's Kohn–Sham level without a hole, and its final-state part is the rest, which is negative where the hole is better screened. Satellites, multiplets and vibrations are left out.", "method": "Plane-wave PAW DFT in VASP 6.6.1, in r²SCAN, HSE06 and PBEsol, all on that one structure, with a cutoff of 450 eV, real-space projectors, Gaussian smearing of 0.05 eV, the Γ point, and the Coulomb kernel cut off across the vacuum. The PAW files are Al_GW, N_GW, W_sv_GW, C and O. Each energy is the difference of two self-consistent total energies, with and without the hole (ΔSCF). The hole is spherical and has no spin, and the rest of the core is frozen. The runs have no spin. The electron leaves the slab. Our own classical correction turns the thin slab, with a hole in every cell, into a thick solid with one hole. It treats the hole as a charge in a layered dielectric (after Komsa and Pasquarello, Phys. Rev. Lett. 110, 095505, 2013), whose permittivity is the slab's own answer to a field in r²SCAN. With a hole the bands' fillings are held, with few or no empty bands, so VASP's warnings of too few bands and of their order are expected. The energy is minimised until a step gains under 3 meV, or for at most 16 steps (twice, if those still gain over 30), in PBEsol from the ground state's orbitals, and then in each other functional from the last one's. That aims at the state which grows out of the ground state, though where the hole pulls an empty level down, electrons can drift into it. Charges are Bader's, from critic2, and count the hole's own. They're only a rough guide to a shift, since a hole makes its atom's basin swell, and the border between two atoms of one element moves easily. So a species' gain of Bader electrons overstates what the hole draws from the slab, most of all where its atom is bonded to the surface. A bond here is a distance within about 0.4 Å of the sum of two covalent radii.", "scale": "The calculation gives only differences, so each functional is made to match one measured line of each element, which no shift depends on: W 4f7/2 at 31.4 eV from the Fermi level in tungsten (as given by the X-Ray Data Booklet), with HSE06 made to match r²SCAN on a smaller cell of it; O 1s at 539.9 eV in H2O gas (as given by Ozaki et al., 2016); C 1s at 290.84 eV in CH4 gas (as given by Wang and Chong, 2025); Al 2p3/2 at 72.7 eV from the Fermi level in aluminium (as given by Preobrajenski et al., 2021), with HSE06 made to match r²SCAN on AlCl3 gas instead; N 1s at 405.52 eV in NH3 gas (as given by Jana and Herbert, 2023). ", "known_errors": "Our lab check was on OH, water and small molecules on oxides, half of them on TiO₂. r²SCAN missed 14 measured shifts between two lines of one element in one sample by 0.30 eV on average, or 11% of their mean size (HSE06 by 0.31 eV and PBEsol by 0.29 eV), and by 1.1 at most, and had the right sign in 14 of the 14 of 0.2 eV or more. It missed 4 distances between lines of unlike elements by 0.34 eV on average, or 0.16% (HSE06 by 0.26 eV and PBEsol by 0.53 eV), and by 0.5 at most. That met our own marks. It had no case like this one, with such a species on this sort of substrate, so these values' errors may be larger. A transition metal's own line in a compound is less sure: r²SCAN missed 6 measured shifts of Ti, Cr, Fe and Co between gases by 0.45 eV on average, or 18% (HSE06 by 0.30 eV). The scale of W and Al is set in a metallic crystal, and carries over to other materials less well. On such scales r²SCAN's binding energies of gases were off from measurements by -0.1 to +0.1 eV for Sn, -1.2 to -0.3 eV for Ti, -1.1 to -0.3 eV for Cr, +0.3 to +0.4 eV for Fe and +0.2 to +0.9 eV for Co (at most 0.3%), and no other element was tested. A distance between such a line and another element's has that error too, and shifts between like compounds should be surer. On the molecules by which we chose the PAW files, r²SCAN's shifts differed on average from those of all-electron PySCF, whose whole core relaxes, by 0.07 eV for W (1%; 4 molecules; 0.03 eV in the final-state part alone), 0.03 eV for O (2%; 8 molecules; 0.05 eV in the final-state part alone), 0.05 eV for C (1%; 10 molecules; 0.03 eV in the final-state part alone), 0.15 eV for Al (6%; 6 molecules; 0.09 eV in the final-state part alone) and 0.04 eV for N (1%; 8 molecules; 0.02 eV in the final-state part alone). In tests on a few insulators and semiconductors, a line moved by 0.03 eV on average and 0.16 at most with the holes twice as far apart, at the same coverage (21 holes, in PBEsol); by 0.03 eV on average and 0.10 at most with a thicker slab (9 holes, in PBEsol); by 0.01 eV on average and 0.08 at most with a finer k-mesh (15 holes, in PBEsol); by 0.03 eV on average and 0.13 at most with a cutoff of 600 eV and exact projectors (9 holes, in r²SCAN). Between our thin slabs of one compound, the distance of the substrate's own lines from each other varies by up to about 0.4 eV (0.7 in SrTiO₃). No shift of a surface species from a free molecule was checked against measurements, and such a one also has the error of the face's vacuum level. The lines are for this coverage, and include the field of the species in the other cells. In three PBEsol tests outside metals, a quarter of the coverage moved a line by 0.14 to 0.37 eV, or 14 to 27% of the species' change to the vacuum level. A line also depends on its structure: bonds 0.02 Å shorter moved one molecule's Hf 4f by 0.22 eV.", "substrate": {"about": "Its own lines are of a hole on one atom near the clean slab's middle, which is only 4 Å under its outermost atoms, moved by their initial-state shifts to the mean of that element's atoms there.", "binding_energy_eV": {"Al 2p3/2": {"r²SCAN": 77.53, "HSE06": 77.4, "PBEsol": 77.48}, "N 1s": {"r²SCAN": 401.11, "HSE06": 401.12, "PBEsol": 401.35}}, "electronic_permittivity_in_the_slab's_middle_in_r²SCAN": 4.3, "change_of_the_vacuum_level_from_the_clean_face's_in_r²SCAN_eV": 1.2}, "lines": [{"line": "W 4f7/2", "atom": "W1", "which_is": "W in W(CO)6, bonded to 6 C", "atoms_like_it_with_itself": 1, "bond_lengths_ang": {"C": [1.95, 1.95, 2.05, 2.05, 2.2, 2.22]}, "height_over_the_clean_face's_outermost_heavy_atom_ang": 3.0, "binding_energy_eV": {"r²SCAN": 35.56, "HSE06": 35.32, "PBEsol": 35.54}, "in_r²SCAN": {"bader_charge_without_and_with_the_hole_e": [1.6, 1.3], "species'_gain_of_bader_electrons_with_the_hole": 0.29, "correction_for_the_hole's_images_already_included_eV": 3.89}}, {"line": "O 1s", "atom": "O2", "which_is": "O in W(CO)6, bonded to C, and to Al of the surface", "atoms_like_it_with_itself": 2, "bond_lengths_ang": {"C": [1.33], "surface Al": [1.77]}, "height_over_the_clean_face's_outermost_heavy_atom_ang": 1.5, "binding_energy_eV": {"r²SCAN": 535.99, "HSE06": 535.92, "PBEsol": 536.11}, "in_r²SCAN": {"bader_charge_without_and_with_the_hole_e": [-1.38, -0.81], "species'_gain_of_bader_electrons_with_the_hole": 0.29, "range_of_the_like_atoms'_initial-state_shifts_from_this_one_eV": [0.0, 0.32], "correction_for_the_hole's_images_already_included_eV": 3.74}}, {"line": "O 1s", "atom": "O3", "which_is": "O in W(CO)6, bonded to C, and to Al of the surface", "atoms_like_it_with_itself": 2, "bond_lengths_ang": {"C": [1.21], "surface Al": [1.87]}, "height_over_the_clean_face's_outermost_heavy_atom_ang": 1.9, "binding_energy_eV": {"r²SCAN": 538.04, "HSE06": 537.97, "PBEsol": 538.05}, "in_r²SCAN": {"bader_charge_without_and_with_the_hole_e": [-1.35, -0.82], "species'_gain_of_bader_electrons_with_the_hole": 0.22, "range_of_the_like_atoms'_initial-state_shifts_from_this_one_eV": [0.0, 0.1], "correction_for_the_hole's_images_already_included_eV": 3.83}}, {"line": "C 1s", "atom": "C4", "which_is": "C in W(CO)6, bonded to O and W, and to N of the surface", "atoms_like_it_with_itself": 1, "bond_lengths_ang": {"O": [1.33], "W": [2.22], "surface N": [1.35]}, "height_over_the_clean_face's_outermost_heavy_atom_ang": 1.3, "doubt": "Its energy was slow to settle, probably as electrons drifted into a level that the hole pulls down. So every functional's value may include some or all of that transfer, and a measured line may be split, or lie higher. ", "binding_energy_eV": {"r²SCAN": 290.9, "HSE06": 291.14, "PBEsol": 290.97}, "in_r²SCAN": {"bader_charge_without_and_with_the_hole_e": [1.04, 0.04], "species'_gain_of_bader_electrons_with_the_hole": 0.93, "correction_for_the_hole's_images_already_included_eV": 3.81}}, {"line": "C 1s", "atom": "C5", "which_is": "C in W(CO)6, bonded to O and W, and to N of the surface", "atoms_like_it_with_itself": 1, "bond_lengths_ang": {"O": [1.29], "W": [2.2], "surface N": [1.44]}, "height_over_the_clean_face's_outermost_heavy_atom_ang": 1.4, "doubt": "Its energy was slow to settle, probably as electrons drifted into a level that the hole pulls down. So every functional's value may include some or all of that transfer, and a measured line may be split, or lie higher. ", "binding_energy_eV": {"r²SCAN": 291.2, "HSE06": 291.47, "PBEsol": 291.28}, "in_r²SCAN": {"bader_charge_without_and_with_the_hole_e": [0.92, 0.04], "species'_gain_of_bader_electrons_with_the_hole": 0.72, "correction_for_the_hole's_images_already_included_eV": 3.85}}, {"line": "O 1s", "atom": "O6", "which_is": "O in W(CO)6, bonded to C", "atoms_like_it_with_itself": 2, "bond_lengths_ang": {"C": [1.14]}, "height_over_the_clean_face's_outermost_heavy_atom_ang": 5.3, "binding_energy_eV": {"r²SCAN": 537.02, "HSE06": 537.01, "PBEsol": 537.07}, "in_r²SCAN": {"bader_charge_without_and_with_the_hole_e": [-1.14, -0.68], "species'_gain_of_bader_electrons_with_the_hole": 0.27, "range_of_the_like_atoms'_initial-state_shifts_from_this_one_eV": [0.0, 0.12], "correction_for_the_hole's_images_already_included_eV": 4.04}}, {"line": "C 1s", "atom": "C7", "which_is": "C in W(CO)6, bonded to O and W", "atoms_like_it_with_itself": 2, "bond_lengths_ang": {"O": [1.14], "W": [2.05]}, "height_over_the_clean_face's_outermost_heavy_atom_ang": 4.5, "binding_energy_eV": {"r²SCAN": 290.63, "HSE06": 290.97, "PBEsol": 290.66}, "in_r²SCAN": {"bader_charge_without_and_with_the_hole_e": [0.84, 0.29], "species'_gain_of_bader_electrons_with_the_hole": 0.28, "range_of_the_like_atoms'_initial-state_shifts_from_this_one_eV": [0.0, 0.08], "correction_for_the_hole's_images_already_included_eV": 3.97}}, {"line": "C 1s", "atom": "C8", "which_is": "C in W(CO)6, bonded to O and W", "atoms_like_it_with_itself": 2, "bond_lengths_ang": {"O": [1.21], "W": [1.95]}, "height_over_the_clean_face's_outermost_heavy_atom_ang": 2.5, "doubt": "Its energy was slow to settle, probably as electrons drifted into a level that the hole pulls down. So every functional's value may include some or all of that transfer, and a measured line may be split, or lie higher. ", "binding_energy_eV": {"r²SCAN": 290.65, "HSE06": 290.97, "PBEsol": 290.71}, "in_r²SCAN": {"bader_charge_without_and_with_the_hole_e": [0.62, 0.04], "species'_gain_of_bader_electrons_with_the_hole": 0.31, "range_of_the_like_atoms'_initial-state_shifts_from_this_one_eV": [0.0, 0.05], "correction_for_the_hole's_images_already_included_eV": 3.87}}, {"line": "Al 2p3/2", "atom": "Al9", "which_is": "surface Al bonded to 3 N, and to O of the species", "atoms_like_it_with_itself": 1, "bond_lengths_ang": {"N": [1.78, 1.88, 1.92], "species O": [1.82]}, "height_over_the_clean_face's_outermost_heavy_atom_ang": 0.0, "binding_energy_eV": {"r²SCAN": 77.59, "HSE06": 77.48, "PBEsol": 77.53}, "shifts": [{"from": "the substrate's own line", "eV": {"r²SCAN": 0.06, "HSE06": 0.07, "PBEsol": 0.05}, "initial-state_part_in_r²SCAN_eV": -0.11, "final-state_part_in_r²SCAN_eV": 0.17}], "in_r²SCAN": {"bader_charge_without_and_with_the_hole_e": [2.42, 2.75], "correction_for_the_hole's_images_already_included_eV": 3.6}}, {"line": "Al 2p3/2", "atom": "Al10", "which_is": "surface Al bonded to 3 N, and to O of the species", "atoms_like_it_with_itself": 3, "bond_lengths_ang": {"N": [1.87, 1.89, 1.9], "species O": [1.88]}, "height_over_the_clean_face's_outermost_heavy_atom_ang": 0.0, "binding_energy_eV": {"r²SCAN": 78.86, "HSE06": 78.77, "PBEsol": 78.74}, "shifts": [{"from": "the substrate's own line", "eV": {"r²SCAN": 1.33, "HSE06": 1.37, "PBEsol": 1.26}, "initial-state_part_in_r²SCAN_eV": 1.17, "final-state_part_in_r²SCAN_eV": 0.16}], "in_r²SCAN": {"bader_charge_without_and_with_the_hole_e": [2.43, 2.71], "range_of_the_like_atoms'_initial-state_shifts_from_this_one_eV": [-0.53, 0.11], "correction_for_the_hole's_images_already_included_eV": 3.6}}, {"line": "N 1s", "atom": "N11", "which_is": "surface N bonded to 2 Al, and to C of the species", "atoms_like_it_with_itself": 1, "bond_lengths_ang": {"Al": [1.86, 1.88], "species C": [1.35]}, "height_over_the_clean_face's_outermost_heavy_atom_ang": 0.1, "binding_energy_eV": {"r²SCAN": 401.52, "HSE06": 401.5, "PBEsol": 401.74}, "shifts": [{"from": "the substrate's own line", "eV": {"r²SCAN": 0.41, "HSE06": 0.37, "PBEsol": 0.38}, "initial-state_part_in_r²SCAN_eV": 0.33, "final-state_part_in_r²SCAN_eV": 0.08}], "in_r²SCAN": {"bader_charge_without_and_with_the_hole_e": [-1.92, -1.53], "correction_for_the_hole's_images_already_included_eV": 3.68}}, {"line": "N 1s", "atom": "N12", "which_is": "surface N bonded to 3 Al, and to C of the species", "atoms_like_it_with_itself": 1, "bond_lengths_ang": {"Al": [1.95, 1.96, 1.96], "species C": [1.44]}, "height_over_the_clean_face's_outermost_heavy_atom_ang": 0.1, "binding_energy_eV": {"r²SCAN": 402.53, "HSE06": 402.56, "PBEsol": 402.71}, "shifts": [{"from": "the substrate's own line", "eV": {"r²SCAN": 1.42, "HSE06": 1.44, "PBEsol": 1.36}, "initial-state_part_in_r²SCAN_eV": 1.37, "final-state_part_in_r²SCAN_eV": 0.05}], "in_r²SCAN": {"bader_charge_without_and_with_the_hole_e": [-1.94, -1.56], "correction_for_the_hole's_images_already_included_eV": 3.68}}, {"line": "N 1s", "atom": "N13", "which_is": "surface N bonded to 4 Al", "atoms_like_it_with_itself": 1, "bond_lengths_ang": {"Al": [1.87, 1.88, 1.89, 1.98]}, "height_over_the_clean_face's_outermost_heavy_atom_ang": -0.1, "binding_energy_eV": {"r²SCAN": 401.07, "HSE06": 401.08, "PBEsol": 401.32}, "shifts": [{"from": "the substrate's own line", "eV": {"r²SCAN": -0.04, "HSE06": -0.04, "PBEsol": -0.03}, "initial-state_part_in_r²SCAN_eV": -0.15, "final-state_part_in_r²SCAN_eV": 0.11}], "in_r²SCAN": {"bader_charge_without_and_with_the_hole_e": [-2.39, -1.75], "correction_for_the_hole's_images_already_included_eV": 3.58}}], "agreement_of_the_functionals": {"shifts_whose_sign_they_agree_on": 3, "shifts_whose_sign_they_disagree_on": 0, "other_shifts_within_0.1_eV_of_zero_in_one_or_more": 2, "their_mean_span": "0.05 eV, or 8% of the shifts' mean size"}, "clean_face's_top_atoms'_binding_energies_in_r²SCAN_eV": ["N bonded to 3 Al, 0.0 Å deep: 400.17", "Al bonded to 3 N, 0.2 Å deep: 78.31", "Al bonded to 4 N, 0.8 Å deep: 77.14", "N bonded to 4 Al, 0.8 Å deep: 401.69"], "structure": {"about": "In Å, with z along the outward normal. The atoms with lines are numbered, and the rest of the species and the slab's nearest atoms follow.", "cell_ang": [[10.556, 0.0, 0.0], [-4.685, 8.773, 0.0], [0.0, 0.0, 25.0]], "atoms": ["W1 0.00 0.00 0.00", "O2 -0.64 -2.57 -1.48", "O3 2.54 -1.39 -1.12", "C4 -0.76 -1.27 -1.66", "C5 0.93 1.18 -1.61", "O6 0.92 1.99 2.32", "C7 0.60 1.25 1.51", "C8 1.63 -0.96 -0.45", "Al9 0.10 3.39 -3.00", "Al10 -2.76 2.09 -2.99", "N11 -1.19 -0.84 -2.86", "N12 1.46 0.66 -2.84", "N13 -3.67 3.72 -3.05", "O 0.75 2.46 -1.58", "C -1.53 1.06 -0.58", "O -2.38 1.64 -1.20", "C -0.94 -1.26 1.31", "O -1.46 -2.03 1.99", "Al 0.04 -3.33 -2.93", "N -0.76 4.95 -2.99", "Al -0.22 0.43 -3.80", "Al 2.38 -1.07 -2.96", "Al -5.27 3.18 -3.89", "Al -2.84 -1.09 -3.74", "N 1.76 3.54 -3.89", "Al -2.32 4.78 -3.85", "N -1.07 2.11 -3.82", "N -3.71 0.65 -3.78", "Al 2.64 1.90 -3.79", "N -1.42 -3.91 -3.91", "N 1.37 -2.35 -3.81", "Al 0.29 6.21 -3.74", "Al 1.43 4.07 -5.67", "N -2.18 4.26 -5.67", "N -4.92 2.75 -5.68", "Al -1.29 2.60 -5.65", "Al -3.09 -3.87 -3.20", "Al -4.00 1.11 -5.65", "N 0.15 -0.12 -5.57", "N 4.03 -0.88 -3.79", "N 4.26 1.98 -2.98", "N -3.93 -2.32 -2.99"]}, "run_times": ["the ground state of a slab in VASP, in PBEsol and then r²SCAN and then HSE06, with its answer to a field (109 atoms): 831 s on 16 vCPUs (Intel Xeon).", "a core hole of a slab in VASP, in PBEsol and then r²SCAN and then HSE06, 13 runs (109 atoms): 427 to 908 s each on 16 vCPUs (AMD EPYC, Intel Xeon)."]}